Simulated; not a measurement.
{"formula": "SnTeO4", "space_group": "Pnc2", "property": "dielectric response", "method": {"name": "r²SCAN perturbation theory, at 0 K", "program": "dft", "known_error": "In our tests against measurements, in r²SCAN, electronic permittivities of main-group and closed-shell compounds were typically 4% too high (65 crystals)."}, "notes": ["The indices and the reflectance, at normal incidence, hold well below the gap and above the vibrations, and the polarisability is by Clausius and Mossotti's relation. A single permittivity is a mean over directions, and the single index and the reflectance follow from the mean electronic permittivity. The principal indices are listed lowest first, and the birefringence is their spread.", "Tensors have x along a and y in the plane of a and b, and a Born tensor is that of the atom at its site's listed position, with a row for each direction of the field. An element's sites are numbered in the structure's order.", "The listed frequencies are harmonic, at Γ and transverse, with each degenerate set given once, and a negative one is imaginary. Stability away from Γ wasn't calculated.", "The values leave out spin–orbit coupling.", "The remaining notes are on the crystal's structure and ground state.", "The gap in r²SCAN is typically 20 to 30% too narrow, by our tests."], "caution": "Some of these results are doubtful; see the notes after them.", "values": {"static_permittivity": null, "electronic_permittivity": 5.22, "ionic_permittivity": null, "refractive_index": 2.28, "principal_refractive_indices": [2.166, 2.34, 2.344], "birefringence": 0.179, "reflectance_below_the_gap": 0.153, "electronic_polarisability_Å3_per_formula_unit": 11.1, "static_permittivity_tensor": null, "electronic_permittivity_tensor": [[5.48, 0, 0], [0, 5.5, 0], [0, 0, 4.69]], "born_charges_e": [{"site": "Sn", "mean": 4.48, "tensor": [[5.05, 0.91, 0], [0.67, 4.11, 0], [0, 0, 4.28]]}, {"site": "Te", "mean": 5.42, "tensor": [[5.51, -0.24, 0], [0.02, 5.84, 0], [0, 0, 4.92]]}, {"site": "O1", "mean": -2.49, "tensor": [[-2.97, 1.06, -0.22], [1.31, -2.51, -0.44], [0.1, -0.74, -2.01]]}, {"site": "O2", "mean": -2.46, "tensor": [[-2.32, -0.18, -0.6], [-0.14, -2.46, 1.52], [-0.42, 1.0, -2.59]]}], "infrared_active_frequencies_cm-1": [-99, 85, 104, 133, 141, 142, 172, 200, 235, 238, 270, 282, 283, 303, 326, 396, 409, 428, 452, 554, 557, 564, 599, 624, 632], "permittivity_that_each_adds": null, "other_optical_frequencies_cm-1": [162, 246, 300, 330, 438, 481, 644, 673], "highest_polar_longitudinal_frequency_cm-1": 696}, "structure": {"cell": {"a": 5.33, "b": 5.251, "c": 5.706}, "sites": [["Sn", "2a", 0, 0, 0], ["Te", "2b", 0.5, 0, 0.3331], ["O", "4c", 0.165, 0.2403, 0.2724], ["O", "4c", 0.3206, 0.6827, 0.5883]], "relaxed_in": "r²SCAN", "starting_structure": "a calculated one from the Alexandria database"}, "ground_state": {"method": "r²SCAN", "program": "dft", "energy_above_hull_meV_per_atom": 119, "magnetic_order": "none"}, "notes_on_the_results": {"notes": ["The static permittivity is too unsure to count as a result. A vibration at Γ is imaginary, at 99i cm⁻¹, so in r²SCAN the crystal would distort, unless zero-point motion or heat holds it. The ions' response holds only at a minimum. Moving the atoms along the vibration at 99i cm⁻¹ would lower the space group to Pc. From the electrons and the real vibrations alone, the static permittivity would be 52.9 along a, 19.1 along b and 14.1 along c, with a mean of 28.7. That leaves out a polar vibration that came out imaginary or at zero, so a real crystal's value may be far higher for a field along that vibration's dipole.", "The lowest optical vibration's kinetic energy is 65% O, 19% Te and 16% Sn, and the highest one's 94% O.", "By site, the lowest vibration's kinetic energy is 33% O1, 32% O2, 19% Te and 16% Sn."]}, "run_times": {"this_property": ["r²SCAN DFPT Γ-point phonons, permittivity and Born charges with their ground state (12 atoms, 96 k-points, further k-points of its own for the field's response): 67 s on 16 vCPUs (Intel Xeon)."]}}